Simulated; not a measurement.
{"formula": "BaPd4SnAs2", "space_group": "P4/mmm", "property": "Mössbauer parameters", "of": {"nucleus": "119Sn"}, "method": {"name": "r²SCAN", "program": "dft", "known_error": "In our tests its isomer shifts missed 27 measured ones by 0.12 mm/s on average, and its splittings were typically a quarter off, and too large for tin(II)."}, "notes": ["The parameters are for atoms at rest. Velocities are for the γ ray of 23.87 keV. The splitting has the sign of eQVzz, for the excited level's tabulated quadrupole moment Q of −132 mb (Stone, IAEA, INDC(NDS)-0833, 2021).", "The isomer shift is against CaSnO₃ or SnO₂, from the density at the nucleus by a straight line that is fitted to the measured shifts of 27 sites. How well it ranks similar crystals hasn't been tested.", "Spin–orbit coupling is left out, which can move the gradients at and beside Sn. In our tests it moved some heavy elements' by next to nothing, and Bi's in Bi₂Se₃ by over half."], "structure": {"cell": {"a": 4.452, "c": 8.267}, "sites": [["Ba", "1a", 0, 0, 0], ["Pd", "4i", 0, 0.5, 0.3184], ["Sn", "1b", 0, 0, 0.5], ["As", "2h", 0.5, 0.5, 0.1671]], "relaxed_in": "r²SCAN", "starting_structure": "a calculated one from the Alexandria database"}, "values": {"sites": {"Sn": {"isomer_shift_mm_per_s": 1.73, "quadrupole_splitting_mm_per_s": -0.16, "Vzz_1e21_V_per_m2": 1.96, "asymmetry": 0, "Vzz_axis": "along c"}}}, "ground_state": {"method": "r²SCAN", "program": "dft", "energy_above_hull_meV_per_atom": 77, "magnetic_order": "none"}, "notes_on_the_results": {"notes": ["By Löwdin's projections, Sn's valence shell holds 1.41 s and 2.64 p electrons, of which the p orbital along the axis of Vzz holds 0.85 electrons, and the two across it 0.89 each on average. These counts move charge from anions to cations, so they compare only between sites with like neighbours, and to about 0.03 electron. In our tests an imbalance of under 0.2 electron followed the gradient poorly. In a few test crystals an s electron was worth about +3.6 mm/s of shift, and a p electron −0.4."]}, "run_times": {"this_property": ["r²SCAN single point with electric field gradients (8 atoms, 2,268 k-points): 10 s on 16 vCPUs (AMD EPYC).", "r²SCAN single point with electric field gradients (8 atoms, 1,152 k-points): 38 s on 4 vCPUs (Intel Xeon).", "r²SCAN single point (8 atoms, 512 k-points): 18 s on 4 vCPUs (AMD EPYC).", "Together these used 6.4 vCPU-minutes."]}}